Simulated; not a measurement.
{"formula": "NdMoO4Br", "space_group": "P-1", "property": "point defect", "of": {"defect": "Zr on Nd's site", "site": ["Nd", "2i", 0.1032, 0.3577, 0.2319]}, "method": {"name": "DD-RSH-CAM supercell at one k-point, with the atoms held where r²SCAN left them after a search in PBEsol, and corrected for its size", "program": "VASP 6.6.1, with our DFT code for the band gap and the permittivities, and pydefect 0.10.1 for the correction", "known_error": "Seventeen donors' levels were 0.19 eV from measured ones on average, but the six deeper than 0.1 eV were 0.4 off and the worst 1.7."}, "notes": ["Charges from +1 to −1 were calculated, in a supercell of 56 atoms whose images lie 10.0 Å apart. There, at one mean-value k-point, away from Γ, VASP relaxed twelve defect structures with PBEsol, and then, with r²SCAN, the best at each charge that the defect held. A relaxation stops, often at its first step in the second functional, once it is predicted to gain under 4 meV more in the first or 8 meV in the second, and that gain is counted. One that runs out of steps may have up to 50 meV left. The size correction (after Kumagai and Oba) uses a static permittivity of 8.5 to 10.4 by axis. Of two sites it is on the one that is lowest at a charge of +1, by 0.14 eV in PBEsol. Its other charges were started only there, and on another site its levels may differ.", "Only the nearest neighbours are listed, so longer bonds may be left out.", "The remaining notes are on the crystal's structure and ground state.", "Nd is calculated as trivalent, with its 4f electrons held in the core, so their moment and levels are left out. Its PAW file is pslibrary's, regenerated with an added f projector that was set by agreement with VASP.", "The gap in r²SCAN is usually too narrow, but the 4f levels that are left out, above all Pr's and Tb's, can really lie inside a wide gap, and make the real one narrower still."], "caution": "Some of these results are doubtful; see the notes after them.", "structure": {"cell": {"a": 6.975, "b": 7.435, "c": 11.295, "alpha": 106.49, "beta": 106.85, "gamma": 92.25}, "sites": [["Nd", "2i", 0.1032, 0.3577, 0.2319], ["Nd", "2i", 0.1428, 0.1256, 0.731], ["Mo", "2i", 0.2343, 0.8191, 0.1341], ["Mo", "2i", 0.2745, 0.5895, 0.6314], ["O", "2i", 0.109, 0.021, 0.1794], ["O", "2i", 0.1246, 0.6628, 0.1994], ["O", "2i", 0.1635, 0.7932, 0.6972], ["O", "2i", 0.1761, 0.7326, 0.9652], ["O", "2i", 0.1815, 0.509, 0.4612], ["O", "2i", 0.19, 0.4295, 0.7025], ["O", "2i", 0.4629, 0.3683, 0.3218], ["O", "2i", 0.4957, 0.8685, 0.2066], ["Br", "2i", 0.2449, 0.0338, 0.4827], ["Br", "2i", 0.3056, 0.288, 0.0196]], "relaxed_in": "r²SCAN", "starting_structure": "a calculated one from the Materials Project"}, "values": {"host_band_gap_eV": 4.31, "stable_charges": [1, 0], "further_charges_may_be_stable": true, "transition_levels": [{"charges": "+1/0", "above_valence_band_eV": 2.8, "below_conduction_band_eV": 1.51}]}, "ground_state": {"method": "r²SCAN", "program": "our DFT code", "energy_above_hull_meV_per_atom": 0, "magnetic_order_without_4f_moments": "none"}, "notes_on_the_results": {"notes": ["VASP then ran DD-RSH-CAM on three of the defect's structures and on the perfect cell, with the atoms held. Those are the states that were stable in r²SCAN or might become so, with any other spin that lay lowest in PBEsol but that neither of the two could hold, and the hybrid hasn't tested any other charge. The valence-band top is the perfect cell's highest level, moved by r²SCAN's step from its k-point to the true top, and the gap of 4.3 eV is DD-RSH-CAM's by our DFT code. The 4f electrons of Nd are held in the core, so any band edge, level or trapping that they would bring is left out. DD-RSH-CAM's share of exact exchange falls from 100% at short range to 27% at long range, which is the inverse of the crystal's electronic permittivity, and is half way between at 0.4 Å. Where a band edge is made of d levels whose shell isn't full, DD-RSH-CAM's gap can be far too wide: by 1 to 3 eV in the monoxides from MnO to NiO (Liu et al., 2020, J. Phys.: Condens. Matter 32, 015502). In our tests it is 0.7 eV too wide in TiO₂, whose shell is empty, and in LiCoO₂, whose cobalt has no moment, it is 6.5 eV where HSE06 gives 4.2.", "As the Fermi level rises through the gap, the defect's charge goes from +1 to 0. (+1/0) lies 2.80 eV above the valence-band top and 1.51 eV below the conduction-band bottom. No negative state was found to be stable in the gap (but no starting structure put a second electron into the first one's distortion).", "Counting from the valence-band top, the study from r²SCAN's energies, in HSE06's gap of 3.1 eV, has (+1/0) at 1.93 eV. That puts (+1/0) 1.13 eV below HSE06's conduction-band bottom. That study's energy at a charge of 0 isn't plain r²SCAN's, whose self-interaction tends to spread a carrier. The trapped electron's energy is taken from its orbital, as calculated in the same structure without that carrier.", "At a charge of +1, it has 6 O at 2.13 to 2.28 Å and 1 Br at 2.95 Å, where Nd had 7 O at 2.39 to 2.78 Å and 1 Br at 3.05 Å (of which 1 O is now 3.31 Å away). At a charge of 0, with one unpaired electron and 86% of the atoms' spin on one Mo, it has 7 O at 2.15 to 2.29 Å and 1 Br at 3.23 Å, where Nd had 7 O at 2.39 to 2.78 Å and 1 Br at 3.05 Å.", "At a charge of 0, DD-RSH-CAM leaves a force of 1.2 eV/Å, net of any in the perfect cell, on an atom, so that state might gain up to some tenths of an eV by relaxing. With self-interaction taken out, the study in r²SCAN traps an electron 1.13 eV from the conduction-band bottom, at a charge of 0. Methods can differ by half an eV or more on such a carrier, even on one structure.", "Where Zr has a partly filled d or f shell, its levels are less sure, since its structures and spins come from semilocal functionals, and a hybrid too can misplace such a shell. At a charge of −1 the extra electrons spread widely from each of the search's usual starting structures that settled in PBEsol, whose conduction band lies too low. So four distorted starting structures were relaxed again at a k-point where that band lies 0.06 eV higher. The lowest structure that kept those electrons localised wasn't the best at that charge back at the usual k-point. A DX centre isn't ruled out.", "Another form of this crystal is 2 meV per atom lower, so this one may be unstable to a distortion that this supercell can't hold."]}, "run_times": {"this_property": ["Our DFT code, r²SCAN DFPT permittivity and Born charges with their ground state (28 atoms, 36 k-points, 144-point k-mesh for the field's response in a reduced basis): 8.8 min on 16 vCPUs (AMD EPYC).", "Our DFT code, RPA@r²SCAN dielectric matrix at one q-point with its ground state (28 atoms, 2 k-points, 2,223 empty bands, 100 eV screening cutoff): 1.7 min on 16 vCPUs (AMD EPYC).", "Our DFT code, DD-RSH-CAM single point (28 atoms, 24 k-points): 8.1 min on 32 vCPUs (Intel Xeon).", "Our DFT code, DD-RSH-CAM's screened stand-in single point with band energies (28 atoms, 24 k-points, bands at 3 k-points): 11 min on 32 vCPUs (Intel Xeon).", "Our DFT code, r²SCAN single point (28 atoms, 24 k-points): 8 s on 16 vCPUs (AMD EPYC).", "Our DFT code, HSE06 single point with band energies (28 atoms, 24 k-points, bands at 3 k-points): 5.3 min on 32 vCPUs (Intel Xeon).", "Our DFT code, r²SCAN single point with band energies (28 atoms, 48 k-points, bands at 4 k-points): 14 s on 16 vCPUs (AMD EPYC).", "Our DFT code, r²SCAN DFPT Γ-point phonons, permittivity and Born charges with their ground state (28 atoms, 36 k-points, 144-point k-mesh for the field's response in a reduced basis): 98 min on 16 vCPUs (AMD EPYC).", "pydefect, finite-size charge corrections, 22 runs: 2 to 3 s each on 4 vCPUs, summing to 49 s.", "Its runs, timed or not, include those on the perfect crystal, and the semilocal search for the defect's structures."]}}